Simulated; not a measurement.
{"formula": "Ba6BiB3S12", "space_group": "P2_1/c", "property": "a calculation that gave no result", "of": "a U for most anions' p and metals' d shells, and the gap", "method": {"name": "ACBN0, starting from the crystal as relaxed in r²SCAN+rVV10", "program": "The DFT code for the ground state", "in_general": "ACBN0 gives most anions' p shells and most metals' filled or filling d shells a U, from their Hartree–Fock energy, self-consistently in PBEsol without spin–orbit coupling. Its orbitals aren't orthogonalised, which can change gaps by 1 eV. A magnet starts from its ground state's order, and its orbitals' states aren't searched. On 67 crystals, four magnetic, our tests missed measured gaps by 0.5 eV on average, and by up to 2.4. Our own scripts read the gaps from them."}, "notes": ["Its times may leave out other runs that it had begun."], "structure": {"cell": {"a": 12.902, "b": 21.126, "c": 8.367, "beta": 101.57}, "sites": [["Ba", "4e", 0.0115, 0.158, 0.3689], ["Ba", "4e", 0.109, 0.6324, 0.6601], ["Ba", "4e", 0.2638, 0.0822, 0.0638], ["Ba", "4e", 0.2694, 0.0125, 0.5518], ["Ba", "4e", 0.3678, 0.638, 0.4065], ["Ba", "4e", 0.4849, 0.6665, 0.9723], ["Bi", "4e", 0.2604, 0.2451, 0.7392], ["B", "4e", 0.0573, 0.0061, 0.7694], ["B", "4e", 0.2365, 0.7203, 0.0293], ["B", "4e", 0.4711, 0.5316, 0.7339], ["S", "4e", 0.0783, 0.0185, 0.2401], ["S", "4e", 0.0931, 0.0853, 0.7101], ["S", "4e", 0.1104, 0.205, 0.0253], ["S", "4e", 0.1335, 0.7379, 0.3938], ["S", "4e", 0.1653, 0.5477, 0.3485], ["S", "4e", 0.2296, 0.6346, 0.0339], ["S", "4e", 0.2631, 0.1533, 0.4225], ["S", "4e", 0.3365, 0.5571, 0.732], ["S", "4e", 0.3462, 0.7401, 0.6617], ["S", "4e", 0.4093, 0.2061, 0.1149], ["S", "4e", 0.4342, 0.0886, 0.8154], ["S", "4e", 0.4943, 0.5493, 0.206]], "relaxed_in": "r²SCAN+rVV10", "starting_structure": "a measured one from the Crystallography Open Database"}, "notes_on_the_results": {"notes": ["For this cell Octopus would need more memory than a run is given here."]}}